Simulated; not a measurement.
{"formula": "Sc2TiO5", "space_group": "Cmcm", "property": "Bader charges", "method": {"name": "r²SCAN, with Bader's analysis of the density", "program": "our DFT code", "known_error": "In our tests on over 100 crystals, our DFT code's and VASP's mean charges of an element differed by 0.01 e in the median, and by about 0.3 e at most, in perchlorates, where our DFT code's match a calculation with all the electrons."}, "notes": ["Sites are numbered by element in the order of the structure's list, and are given only where an element's atoms differ by 0.05 e or more.", "A Bader charge is not an oxidation state: in a salt it's usually smaller, and in an alloy it also counts how the atoms share the space.", "Our own script averages the atoms' charges, and gives any maximum of the density on a bond between two like atoms of a non-metal or metalloid to those atoms.", "The remaining notes are on the crystal's structure and ground state.", "In a wide-gap oxide of Ti, V, Nb, Ta, Mo or W, the gap in r²SCAN is typically 0 to 15% below the measured edge of absorption, by our tests."], "caution": "The crystal's structure or ground state is in some doubt; see the notes after the results.", "structure": {"cell": {"a": 3.872, "b": 10.256, "c": 10.063}, "sites": [["Sc", "8f", 0, 0.142, 0.0649], ["Ti", "4c", 0, 0.8222, 0.25], ["O", "4c", 0, 0.2634, 0.25], ["O", "8f", 0, 0.0488, 0.6205], ["O", "8f", 0, 0.2993, 0.5838]], "relaxed_in": "r²SCAN", "starting_structure": "a calculated one from the Open Quantum Materials Database"}, "values": {"mean_charges_e": {"Sc": 2.1, "Ti": 2.35, "O": -1.31}, "charges_of_unlike_sites_e": {"O1": -1.32, "O2": -1.26, "O3": -1.35}, "mean_basin_volumes_Å3": {"Sc": 8.6, "Ti": 7.2, "O": 15.1}}, "ground_state": {"method": "r²SCAN", "program": "our DFT code", "energy_above_hull_meV_per_atom": 7, "magnetic_order": "none"}, "notes_on_the_results": {"notes": ["The remaining notes are on the crystal's structure and ground state.", "The crystal lies 7 meV per atom above another structure of this formula, one from the Materials Project in space group Cmc2_1."]}, "run_times": {"this_property": ["Our DFT code, r²SCAN single point with Bader charges (16 atoms, 192 k-points): 21 s on 4 vCPUs (AMD EPYC)."]}}